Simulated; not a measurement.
{"formula": "Tl2SiSe3", "space_group": "P-1", "property": "phonon spectrum", "method": {"name": "harmonic phonons by finite displacements in r²SCAN+rVV10", "program": "The DFT code for the forces and phonopy 4.13 for the interpolation, with our own scripts for the force constants and sums", "known_error": "In our tests of r²SCAN on insulators without moments, the highest optical frequency at Γ, without any longitudinal shift, was typically 1.3% from the measured one (91 crystals) and the entropy at 298 K 1.2% (62), with nine in ten within about 6 and 4%, but one soft polar mode was 30% too low."}, "notes": ["The force constants are from frozen waves at 8 distinct wavevectors, on a superlattice that is at least 13 Å across.", "The LO–TO splitting is from Born charges and ε∞ found by perturbation theory with r²SCAN.", "The optical frequencies at Γ are without the shift of the longitudinal modes.", "The sums over the modes are given whether or not the crystal survives to each temperature, and leave out anharmonicity and thermal expansion.", "An instability between the calculated wavevectors could be missed, as could a weak one to a uniform strain.", "The Debye temperature is that of a Debye spectrum with the same mean frequency, and can lie far from the usual one, which rests on the sound waves.", "The dispersion's lines are in the reciprocal axes of the conventional cell, and run from Γ up to the wave that doubles the primitive cell. A point with * is interpolated, which is least sure for the lowest branches, and can make a real mode imaginary. At ζ = 0 the longitudinal modes have their shift for that direction.", "Wavevectors q are in the reciprocal axes of the conventional cell.", "The vibrations are calculated without spin–orbit coupling, which can shift them with such heavy atoms.", "The remaining notes are on the crystal's structure and ground state.", "The gap in r²SCAN+rVV10 is typically 20 to 30% too narrow, by our tests."], "values": {"has_imaginary_modes": false, "highest_frequency_cm-1": 467, "optical_frequencies_at_gamma_cm-1": [27, 28, 31, 34, 38, 40, 41, 41, 43, 48, 49, 57, 64, 71, 73, 81, 81, 92, 109, 110, 125, 132, 138, 142, 168, 217, 232, 313, 388, 411, 442, 452, 456], "highest_longitudinal_frequency_at_gamma_cm-1": 467, "frequencies_at_zone_boundary_cm-1": {"q = (1/2, 0, 0)": [14, 15, 24, 28, 31, 33, 34, 35, 42, 42, 44, 47, 49, 55, 55, 59, 75, 78, 78, 95, 97, 107, 110, 124, 127, 138, 142, 167, 217, 232, 313, 389, 411, 450, 459, 464], "q = (1/2, 0, 1/2)": [18, 22, 24, 27, 29, 30, 31, 38, 42, 44, 45, 46, 51, 51, 55, 59, 73, 74, 85, 87, 96, 107, 113, 123, 131, 138, 139, 167, 217, 232, 313, 395, 411, 457, 457, 458], "q = (0, 0, 1/2)": [19, 20, 24, 24, 27, 30, 35, 37, 38, 43, 44, 44, 52, 55, 60, 62, 69, 72, 77, 91, 91, 109, 120, 125, 130, 138, 142, 167, 218, 232, 313, 409, 413, 451, 452, 456], "q = (0, 1/2, 1/2)": [20, 20, 25, 27, 32, 33, 36, 37, 39, 43, 43, 54, 57, 65, 70, 72, 78, 78, 88, 94, 98, 110, 124, 128, 130, 140, 142, 164, 217, 227, 314, 391, 415, 441, 448, 450], "q = (0, 1/2, 0)": [21, 25, 26, 27, 30, 36, 38, 40, 42, 44, 47, 50, 55, 65, 68, 74, 76, 79, 88, 93, 100, 113, 122, 128, 131, 141, 142, 162, 217, 226, 314, 390, 414, 442, 446, 452], "q = (1/2, 1/2, 0)": [22, 24, 26, 30, 32, 33, 36, 39, 39, 44, 45, 53, 57, 67, 68, 73, 78, 83, 87, 90, 102, 113, 122, 127, 130, 140, 141, 163, 216, 226, 314, 386, 415, 443, 452, 453], "q = (1/2, 1/2, 1/2)": [23, 24, 26, 28, 31, 36, 36, 40, 42, 43, 48, 52, 56, 66, 72, 73, 78, 82, 89, 96, 102, 110, 120, 124, 132, 140, 142, 161, 217, 226, 314, 389, 414, 443, 448, 458]}, "dispersion_cm-1": {"(ζ, 0, 0)": {"ζ = 0": [0, 0, 0, 27, 28, 31, 34, 38, 40, 41, 42, 44, 48, 49, 62, 64, 72, 75, 81, 93, 94, 109, 110, 125, 132, 138, 144, 167, 217, 232, 313, 390, 411, 442, 456, 467], "ζ = 1/4*": [8, 17, 24, 27, 28, 31, 34, 37, 40, 41, 43, 46, 48, 50, 60, 61, 74, 76, 81, 93, 94, 108, 111, 124, 131, 138, 143, 168, 217, 232, 313, 389, 411, 446, 457, 466], "ζ = 1/2": [14, 15, 24, 28, 31, 33, 34, 35, 42, 42, 44, 47, 49, 55, 55, 59, 75, 78, 78, 95, 97, 107, 110, 124, 127, 138, 142, 167, 217, 232, 313, 389, 411, 450, 459, 464]}, "(0, ζ, 0)": {"ζ = 0": [0, 0, 0, 27, 28, 31, 34, 38, 41, 41, 41, 48, 49, 49, 63, 64, 73, 75, 81, 88, 93, 110, 114, 125, 134, 138, 143, 167, 217, 232, 313, 390, 414, 442, 455, 456], "ζ = 1/4*": [14, 20, 26, 28, 30, 32, 35, 39, 40, 44, 45, 47, 54, 57, 66, 70, 74, 81, 82, 90, 96, 111, 120, 123, 131, 140, 142, 165, 217, 230, 313, 390, 414, 443, 451, 454], "ζ = 1/2": [21, 25, 26, 27, 30, 36, 38, 40, 42, 44, 47, 50, 55, 65, 68, 74, 76, 79, 88, 93, 100, 113, 122, 128, 131, 141, 142, 162, 217, 226, 314, 390, 414, 442, 446, 452]}, "(0, 0, ζ)": {"ζ = 0": [0, 0, 0, 27, 28, 31, 34, 38, 41, 41, 42, 47, 48, 49, 57, 64, 72, 78, 81, 92, 93, 109, 110, 125, 138, 140, 144, 167, 217, 232, 313, 408, 412, 442, 455, 456], "ζ = 1/4*": [11, 12, 24, 28, 28, 30, 34, 35, 39, 42, 44, 46, 47, 51, 59, 64, 72, 75, 81, 88, 93, 109, 116, 124, 136, 139, 142, 167, 218, 232, 313, 409, 412, 446, 454, 456], "ζ = 1/2": [19, 20, 24, 24, 27, 30, 35, 37, 38, 43, 44, 44, 52, 55, 60, 62, 69, 72, 77, 91, 91, 109, 120, 125, 130, 138, 142, 167, 218, 232, 313, 409, 413, 451, 452, 456]}}, "density_of_states": {"bin_width_cm-1": 25, "percent_of_modes": [7, 26, 14, 12, 8, 9, 3, 0, 3, 3, 0, 0, 3, 0, 0, 2, 3, 3, 5]}, "mean_frequency_cm-1": 137, "mean_frequency_by_element_cm-1": {"Tl": 41, "Si": 361, "Se": 126}, "debye_temperature_of_the_mean_frequency_K": 262, "widest_gap_cm-1": 80, "branch_groups": [{"branches": 27, "range_cm-1": [0, 145], "kinetic_energy_percent": {"Se": 52, "Tl": 44}}, {"branches": 1, "range_cm-1": [161, 168], "kinetic_energy_percent": {"Se": 89, "Si": 10}}, {"branches": 1, "range_cm-1": [216, 218], "kinetic_energy_percent": {"Se": 98}}, {"branches": 1, "range_cm-1": [226, 233], "kinetic_energy_percent": {"Se": 100}}, {"branches": 1, "range_cm-1": [313, 314], "kinetic_energy_percent": {"Si": 84, "Se": 16}}, {"branches": 2, "range_cm-1": [385, 416], "kinetic_energy_percent": {"Si": 82, "Se": 18}}, {"branches": 3, "range_cm-1": [440, 467], "kinetic_energy_percent": {"Si": 84, "Se": 16}}], "zero_point_energy_meV_per_atom": 25.4, "vibrational_free_energy_meV_per_atom": {"50 K": 23, "100 K": 13, "200 K": -20, "298 K": -63, "600 K": -240, "1000 K": -533}, "vibrational_entropy_J_per_K_mol_atoms": {"50 K": 12.6, "100 K": 23.9, "200 K": 38.0, "298 K": 47.1, "600 K": 63.9, "1000 K": 76.5}, "isochoric_heat_capacity_J_per_K_mol_atoms": {"50 K": 13.7, "100 K": 18.5, "200 K": 22.1, "298 K": 23.4, "600 K": 24.5, "1000 K": 24.8}, "isochoric_specific_heat_at_298_K_J_per_g_K": 0.209, "mean_on_site_force_constant_N_per_m": {"Tl": 25, "Si": 242, "Se": 110}, "rms_displacement_along_one_axis_at_298_K_Å": {"Tl": 0.199, "Si": 0.138, "Se": 0.163}, "rms_displacement_along_one_axis_at_0_K_Å": {"Tl": 0.05, "Si": 0.051, "Se": 0.051}, "rms_displacement_by_axis_at_298_K_Å": {"Tl": {"a": 0.219, "b": 0.211, "c": 0.186}, "Si": {"a": 0.153, "b": 0.134, "c": 0.13}, "Se": {"a": 0.173, "b": 0.169, "c": 0.15}}}, "structure": {"cell": {"a": 6.802, "b": 6.878, "c": 8.693, "alpha": 111.47, "beta": 91.04, "gamma": 112.92}, "sites": [["Tl", "2i", 0.0598, 0.3888, 0.1686], ["Tl", "2i", 0.3216, 0.2461, 0.6048], ["Si", "2i", 0.4537, 0.0681, 0.1814], ["Se", "2i", 0.1145, 0.984, 0.2299], ["Se", "2i", 0.2849, 0.7407, 0.59], ["Se", "2i", 0.4733, 0.7358, 0.9947]], "relaxed_in": "r²SCAN+rVV10", "starting_structure": "a calculated one from the Materials Project"}, "ground_state": {"method": "r²SCAN+rVV10", "program": "dft", "energy_above_hull_meV_per_atom": 0, "magnetic_order": "none"}, "notes_on_the_results": {"notes": ["The zone's boundary is listed only where a wave doubles the cell. The softest mode there has 71% of its kinetic energy on Tl and 29% on Se."]}, "run_times": {"this_property": ["r²SCAN+rVV10 single point, 163 runs: from 10 s (12 atoms, 96 k-points) to 41 s (24 atoms, 48 k-points) on 16 vCPUs (AMD EPYC), summing to 71 min.", "r²SCAN DFPT permittivity and Born charges with their ground state (12 atoms, 48 k-points, further k-points of its own for the field's response): 3.3 min on 4 vCPUs (Intel Xeon 6975P-C).", "phonopy, phonon spectrum and thermal properties from given force constants (12 atoms): 5 s on 4 vCPUs (AMD EPYC).", "phonopy, phonon density of states from given force constants (12 atoms): 3 s on 4 vCPUs (AMD EPYC).", "phonopy, phonon dispersion from given force constants (12 atoms): 2 s on 4 vCPUs (AMD EPYC).", "Together these used 19 vCPU-hours."]}}